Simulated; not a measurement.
{"formula": "AgGaO2", "space_group": "I-42d", "property": "dielectric response", "method": {"name": "r²SCAN perturbation theory, at 0 K", "program": "dft", "known_error": "In our tests against measurements, in r²SCAN, electronic permittivities under 5, in transition metals' compounds, were typically 10% off (4 crystals), and static ones under 20 were 4% off (85, mostly measured at room temperature)."}, "notes": ["In our tests on crystals that have gaps under 1.5 eV and no Pb or Bi, the electronic permittivity was up to 40% off.", "The indices and the reflectance, at normal incidence, hold well below the gap and above the vibrations, and the polarisability is by Clausius and Mossotti's relation. A single permittivity is a mean over directions, and the single index and the reflectance follow from the mean electronic permittivity. The principal indices are listed lowest first, and the birefringence is their spread.", "Tensors have x along a and y in the plane of a and b, and a Born tensor is that of the atom at its site's listed position, with a row for each direction of the field.", "The listed frequencies are harmonic, at Γ and transverse, with each degenerate set given once. Stability away from Γ wasn't calculated.", "The static permittivity is for a cell that keeps its shape, so it leaves out any part from a piezoelectric strain.", "The remaining notes are on the crystal's structure and ground state.", "r²SCAN puts Cu's and Ag's filled d levels too high, so such a compound's gap is typically 0.8 to 1.5 eV too narrow, and can close."], "caution": "Some of these results are doubtful; see the notes after them.", "values": {"static_permittivity": 11.9, "electronic_permittivity": 4.95, "ionic_permittivity": 6.93, "refractive_index": 2.22, "principal_refractive_indices": [2.197, 2.238, 2.238], "birefringence": 0.041, "reflectance_below_the_gap": 0.144, "electronic_polarisability_Å3_per_formula_unit": 7.34, "static_permittivity_tensor": [[9.79, 0, 0], [0, 9.79, 0], [0, 0, 16.1]], "electronic_permittivity_tensor": [[5.01, 0, 0], [0, 5.01, 0], [0, 0, 4.83]], "born_charges_e": [{"site": "Ag", "mean": 1.36, "tensor": [[1.44, 0.03, 0], [-0.03, 1.44, 0], [0, 0, 1.2]]}, {"site": "Ga", "mean": 2.88, "tensor": [[2.87, -0.04, 0], [0.04, 2.87, 0], [0, 0, 2.88]]}, {"site": "O", "mean": -2.12, "tensor": [[-1.98, 0, 0], [0, -2.33, 0.44], [0, 0.36, -2.04]]}], "infrared_active_frequencies_cm-1": [49, 58, 125, 230, 246, 257, 458, 672, 690], "permittivity_that_each_adds": [0.15, 2.04, 0.6, 0.08, 0.95, 1.49, 1.12, 0.21, 0.3], "other_optical_frequencies_cm-1": [49, 267, 309, 454, 468, 751], "highest_polar_longitudinal_frequency_cm-1": 730}, "measured": ["Measured on AgGaO2 (3-layer polytype, R-3m): highest zone-centre phonon 674 cm⁻¹ (powder, Raman)."], "structure": {"cell": {"a": 5.113, "c": 8.275}, "sites": [["Ag", "4a", 0, 0, 0], ["Ga", "4b", 0, 0, 0.5], ["O", "8d", 0.3373, 0.25, 0.125]], "relaxed_in": "r²SCAN", "starting_structure": "a calculated one from the Open Quantum Materials Database"}, "ground_state": {"method": "r²SCAN", "program": "dft", "energy_above_hull_meV_per_atom": 88, "magnetic_order": "none"}, "notes_on_the_results": {"notes": ["The k-mesh may be coarse for the vibrations. It wasn't refined further, since a small error in their forces would change the static permittivity by under 4%.", "The least direct gap is only 0.57 eV in r²SCAN, whose gaps are usually too narrow, so the electronic permittivity and the figures that grow with it may be too large. In our tests r²SCAN's ε∞ was 7% above measurement in GaAs, but 29% in Cu₂O, whose band edge has d states.", "Of the 6.93 that the ions add to the mean permittivity, 2.04 comes from the vibration at 58 cm⁻¹ (kinetic energy 48% Ag, 37% Ga and 15% O), 1.49 from that at 257 cm⁻¹ (81% O and 19% Ga) and 1.12 from that at 458 cm⁻¹ (69% O and 31% Ga). The lowest vibration that adds 0.1 or more is at 49 cm⁻¹ (86% Ag and 11% O), and adds 0.15. The polar vibrations' mean frequency, weighted by what each adds and taken over inverse squares, is 96 cm⁻¹.", "The lowest optical vibration's kinetic energy is 86% Ag and 11% O, and the highest one's 100% O.", "The remaining notes are on the crystal's structure and ground state.", "The crystal lies 88 meV per atom above another structure of this formula, one from the Materials Project in space group P6_3/mmc."]}, "run_times": {"this_property": ["r²SCAN DFPT Γ-point phonons, permittivity and Born charges with their ground state (8 atoms, 400 k-points, further k-points of its own for the field's response): 2.1 min on 16 vCPUs (Intel Xeon)."]}}